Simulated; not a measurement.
{"formula": "LiV3O8", "space_group": "P2_1/m", "property": "the optical frequencies, with the atoms that move in each", "method": {"name": "lattice dynamics at Γ, starting from the crystal as relaxed in RPBE", "program": "our DFT code", "run_in": "RPBE", "as_run": ["Our DFT code calculated the vibrations at Γ by perturbation theory in RPBE, for the relaxed crystal."], "in_general": "The harmonic frequencies at the zone centre of the primitive cell are calculated in the ground state's own method and magnetic order, for a metal or an insulator. They leave out the longitudinal shift, anharmonicity and the rest of the zone, so they can't show that a crystal is stable. Against 15 or more crystals' measurements, r²SCAN's and HSE06's highest frequency was typically 2 or 3% off, more if soft. Our DFT code gives the force constants, or VASP the forces on displaced atoms, from which our own scripts take them. The scripts impose the crystal's symmetry and the acoustic sum rule, and find the modes.", "caveats": ["An imaginary frequency means that in RPBE the crystal would distort along that vibration."]}, "notes": ["Our DFT code calculated the vibrations at Γ by perturbation theory in RPBE, for the relaxed crystal."], "caution": "Some of these results are doubtful; see the notes after them.", "structure": {"cell": {"a": 7.219, "b": 3.592, "c": 12.054, "beta": 104.8}, "sites": [["Li", "2e", 0.1821, 0.25, 0.1841], ["V", "2e", 0.687, 0.25, 0.037], ["V", "2e", 0.7289, 0.25, 0.3116], ["V", "2e", 0.8834, 0.25, 0.584], ["O", "2e", 0.0443, 0.25, 0.4255], ["O", "2e", 0.1873, 0.25, 0.6737], ["O", "2e", 0.3995, 0.25, 0.9617], ["O", "2e", 0.5097, 0.25, 0.2375], ["O", "2e", 0.6907, 0.25, 0.4601], ["O", "2e", 0.7916, 0.25, 0.6937], ["O", "2e", 0.809, 0.25, 0.9401], ["O", "2e", 0.8483, 0.25, 0.1708]], "relaxed_in": "RPBE", "starting_structure": "a calculated one from the Materials Project"}, "values": {"lowest_optical_vibration_at_Γ_in_cm⁻¹": -79, "highest_vibration_at_Γ_without_the_longitudinal_shift_in_cm⁻¹": 1015}, "notes_on_the_results": {"notes": ["Optical vibrations at Γ in cm⁻¹, each with the element that has the largest share of its kinetic energy: 79i (89% Li), 79i (94% Li), 38i (79% V), 28i (72% V), 44 (48% Li), 59 (63% O), 73 (81% Li), 74 (59% V), 83 (37% O), 90 (58% V), 115 (76% V), 128 (44% O), 128 (51% V), 147 (48% Li), 153 (58% V), 161 (45% Li), 180 (44% V), 186 (54% O), 187 (45% O), 188 (70% O), 201 (65% O), 211 (55% O), 227 (61% O), 233 (98% O), 238 (77% O), 238 (88% O), 240 (81% O), 248 (77% O), 248 (76% O), 253 (76% O), 257 (85% O), 268 (75% O), 270 (74% O), 273 (76% O), 276 (80% O), 288 (65% O), 291 (96% O), 300 (92% O), 303 (82% O), 305 (90% O), 308 (76% O), 364 (83% O), 368 (86% O), 404 (98% O), 408 (94% O), 418 (88% O), 434 (98% O), 446 (82% O), 455 (89% O), 461 (77% O), 472 (85% O), 473 (84% O), 508 (100% O), 523 (74% O), 555 (99% O), 558 (69% O), 570 (69% O), 591 (99% O), 698 (97% O), 698 (84% O), 699 (79% O), 785 (74% O), 800 (82% O), 925 (74% O), 945 (75% O), 963 (74% O), 965 (75% O), 1003 (74% O), 1015 (74% O). In a polar crystal these are the transverse frequencies.", "An imaginary frequency means that in RPBE the crystal would distort along that vibration. Moving the atoms along the vibration at 79i cm⁻¹ would lower the space group to P2_1.", "With an imaginary vibration, no element's frequency in step with its copies is given, nor the root mean square of all."]}, "run_times": {"this_calculation": ["Our DFT code, RPBE DFPT Γ-point phonons with their ground state (24 atoms, 48 k-points): 48 s on 16 vCPUs (Intel Xeon)."]}}